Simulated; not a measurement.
{"formula": "CuMnRuO6", "space_group": "C2/c", "property": "Bader charges", "method": {"name": "r²SCAN+U (U = 3 eV on Cu and 1.7 eV on Mn), with Bader's analysis of the density", "program": "our DFT code", "known_error": "In our tests on over 100 crystals, our DFT code's and VASP's mean charges of an element differed by 0.01 e in the median, and by about 0.3 e at most, in perchlorates, where our DFT code's match a calculation with all the electrons."}, "notes": ["Sites are numbered by element in the order of the structure's list, and are given only where an element's atoms differ by 0.05 e or more.", "A Bader charge is not an oxidation state: in a salt it's usually smaller, and in an alloy it also counts how the atoms share the space.", "Our own script averages the atoms' charges, and gives any maximum of the density on a bond between two like atoms of a non-metal or metalloid to those atoms.", "Electrons between the atoms, as in an electride, count as an atom's unless the density has a maximum there.", "The remaining notes are on the crystal's structure and ground state.", "r²SCAN+U can choose the wrong magnetic order, or give one to a crystal that really has none.", "With a U, an order of the d orbitals can distort a crystal far more than it really does."], "caution": "The crystal's structure or ground state is in some doubt; see the notes after the results.", "structure": {"cell": {"a": 4.84, "b": 8.704, "c": 8.725, "beta": 90.97}, "sites": [["Cu", "4a", 0, 0, 0], ["Mn", "4e", 0, 0.3563, 0.25], ["Ru", "4e", 0, 0.6828, 0.25], ["O", "8f", 0.1532, 0.4839, 0.8684], ["O", "8f", 0.1808, 0.1563, 0.87], ["O", "8f", 0.1806, 0.2023, 0.3642]], "relaxed_in": "r²SCAN+U (U = 3 eV on Cu and 1.7 eV on Mn)", "starting_structure": "a calculated one from the Alexandria database"}, "values": {"mean_charges_e": {"Cu": 1.34, "Mn": 2.01, "Ru": 2.22, "O": -0.93}, "charges_of_unlike_sites_e": {"O1": -0.94, "O2": -0.97, "O3": -0.88}, "mean_basin_volumes_Å3": {"Cu": 9.2, "Mn": 6.5, "Ru": 9.3, "O": 11.1}}, "ground_state": {"method": "r²SCAN+U", "program": "our DFT code", "energy_above_hull_meV_per_atom": 67, "magnetic_order": "antiferromagnetic", "kind_of_order_is_decided_in_this_method": false}, "notes_on_the_results": {"notes": ["The remaining notes are on the crystal's structure and ground state.", "The crystal's relaxation began in space group P-31c with 18 atoms in the primitive cell, and didn't keep that symmetry.", "The magnetic order is undecided, since the lowest states are too close to rank with confidence.", "The crystal comes out as a metal with its U, which suits insulators: a U favours moments, and an order of charges or orbitals that would open a gap can be missed.", "The ground state leaves out spin–orbit coupling, which is strong on Ru, and can change or remove the moments, and with them the order and any gap."]}, "run_times": {"this_property": ["Our DFT code, r²SCAN+U single point with Bader charges (36 atoms, 224 k-points, spin-polarised): 94 s on 16 vCPUs (AMD EPYC)."]}}